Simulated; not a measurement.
{"formula": "Y3MgIr2", "space_group": "P4/mmm", "property": "orbital make-up of the electronic states", "method": {"name": "r²SCAN, with Löwdin's projections of the states", "program": "our DFT code", "known_error": "In our tests on 61 crystals, our DFT code and VASP agreed within 0.05 eV on a centre and 1 point on a share nine times in ten, but another choice of orbitals often changes a share by 10 to 60% of itself, and typically moves a centre by 0.1 eV, or by 0.3 for an early metal's d and 0.7 for a metal's p."}, "notes": ["Our DFT code projects the states on free atoms' orbitals, made orthogonal by Löwdin's method, and our own script averages over energy, so counts and shares are approximate.", "A shell's centre is the mean energy of the middle 80% of its filled states, over all its element's atoms, and its marks are the means around their 10% and 90% points. Its count includes its share of the bonds, so a formally empty shell has one too.", "Energies are from the Fermi level, and states are counted down to −12 eV, or −17 for Y 4d. A shell may have gaps between its marks, so its centre is a mean and needn't be a level. Weight in a distant band can pull a mark far out, and the centre too.", "Densities of states are of both spins, and are converged to about 5%, except beside narrow peaks and in dips. Those at the Fermi level are averaged over about 0.1 eV, so beside a steep edge they take in its tail.", "The rest of the states lies in shells that aren't named, such as most elements' outer s, or in no orbital, as between the atoms. Most metals' empty p shells aren't projected on, so their neighbours' counts and shares take in part of that weight.", "The d shell of Y is wide enough to take in part of the neighbours' states, so its weight in the filled states and at the Fermi level can be too high.", "These states are calculated without spin–orbit coupling, which would split Ir 5d."], "values": {"filled_shells": {"Y 4d": {"electrons_per_atom": 2.2, "centre_eV": -2.4, "lower_mark_eV": -4.2, "upper_mark_eV": -0.5}, "Ir 5d": {"electrons_per_atom": 8.1, "centre_eV": -2.56, "lower_mark_eV": -3.6, "upper_mark_eV": -1.4}}, "states_at_the_fermi_level_per_eV_per_atom": 0.48, "mean_states_per_eV_per_atom_in_ranges_from_the_fermi_level": {"−1.5 to 0 eV": 0.49, "−0.3 to 0 eV": 0.53, "0 to 0.3 eV": 0.52, "0 to 1.5 eV": 0.65}, "shares_at_the_fermi_level_percent": {"Y 4d": 40, "Ir 5d": 38, "the rest": 22}, "states_at_the_fermi_level_per_eV_per_atom_of_its_element": {"Y 4d": 0.38, "Ir 5d": 0.55}}, "structure": {"cell": {"a": 3.478, "c": 11.177}, "sites": [["Y", "1a", 0, 0, 0], ["Y", "2g", 0, 0, 0.2962], ["Mg", "1d", 0.5, 0.5, 0.5], ["Ir", "2h", 0.5, 0.5, 0.1554]], "relaxed_in": "r²SCAN", "starting_structure": "a calculated one from the Open Quantum Materials Database"}, "ground_state": {"method": "r²SCAN", "program": "our DFT code", "energy_above_hull_meV_per_atom": 97, "magnetic_order": "none"}, "notes_on_the_results": {"notes": ["Within 1.5 eV of the Fermi level the density of states, per eV and atom and averaged over about 0.1 eV, is highest (0.94) at +0.85 eV. Within 1.5 eV of the Fermi level it is lowest (0.33) at −0.90 eV."]}, "run_times": {"this_property": ["Our DFT code, r²SCAN single point with density of states (6 atoms, 400 k-points, 2,166-point k-mesh for the density of states): 44 s on 4 vCPUs (Intel Xeon)."]}}